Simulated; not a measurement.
{"formula": "IrGe2", "space_group": "Cmce", "property": "Bader charges", "method": {"name": "r²SCAN, with Bader's analysis of the density", "program": "our DFT code", "known_error": "In our tests on over 100 crystals, our DFT code's and VASP's mean charges of an element differed by 0.01 e in the median, and by about 0.3 e at most, in perchlorates, where our DFT code's match a calculation with all the electrons."}, "notes": ["Sites are numbered by element in the order of the structure's list, and are given only where an element's atoms differ by 0.05 e or more.", "A Bader charge is not an oxidation state: in a salt it's usually smaller, and in an alloy it also counts how the atoms share the space.", "Our own script averages the atoms' charges, and gives any maximum of the density on a bond between two like atoms of a non-metal or metalloid to those atoms.", "Electrons between the atoms, as in an electride, count as an atom's unless the density has a maximum there.", "The values leave out spin–orbit coupling."], "values": {"mean_charges_e": {"Ir": -0.93, "Ge": 0.47}, "charges_of_unlike_sites_e": {"Ge1": 0.59, "Ge2": 0.35}, "mean_basin_volumes_Å3": {"Ir": 19.6, "Ge": 14.8}}, "structure": {"cell": {"a": 11.533, "b": 5.84, "c": 5.851}, "sites": [["Ir", "8d", 0.1197, 0, 0], ["Ge", "8e", 0.25, 0.2489, 0.25], ["Ge", "8f", 0, 0.15, 0.6496]], "relaxed_in": "r²SCAN", "starting_structure": "a calculated one from the Alexandria database"}, "ground_state": {"method": "r²SCAN", "program": "our DFT code", "energy_above_hull_meV_per_atom": 42, "magnetic_order": "none"}, "run_times": {"this_property": ["Our DFT code, r²SCAN single point with Bader charges (12 atoms, 560 k-points): 15 s on 16 vCPUs (AMD EPYC)."]}}